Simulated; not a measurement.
{"formula": "KCr3S3", "space_group": "P6_3/m", "property": "magnetic ground state among collinear orders", "method": {"name": "r²SCAN", "program": "dft", "known_error": "On insulators without a U in our tests, it told rightly whether a magnet has a net moment or is an antiferromagnet in 124 of 135, missed measured ordered moments by 0.4 μB on average, and gave an order to 9 of 22 that really have none. Its competing phases and elements may have used any of our builds. Put on one zero, their energies agreed within 0.13 meV per atom in nine of ten, but about one magnetic run in fifty ended in another state."}, "notes": ["The moments are spins alone, and a site's is that within a sphere whose radius is about 0.4 of its atom's shortest bond.", "r²SCAN puts the magnetic metals Cr, Fe and Co too low in energy beside many of their compounds, so this crystal's energy above the hull may be too high."], "caution": "Some of these results are doubtful; see the notes after them.", "structure": {"cell": {"a": 8.765, "c": 4.37}, "sites": [["K", "2c", "1/3", "2/3", 0.25], ["Cr", "6h", 0.0349, 0.2108, 0.25], ["S", "6h", 0.3399, 0.2823, 0.25]], "relaxed_in": "r²SCAN", "starting_structure": "a guess, made by putting other elements into another crystal's structure, and relaxing or resizing it with learned potentials"}, "values": {"magnetic_order": "antiferromagnetic", "kind_of_order_is_decided_in_this_method": true, "net_moment_μB_per_formula_unit": 0.0, "site_moments_μB": {"Cr": [3.05, -3.05]}, "list_of_orders": [{"order": "the ground state's order (spins opposed in all of the Cr–Cr pairs at 2.77 Å and all at 5.91 Å)", "energy_meV_per_magnetic_atom": -390}, {"order": "spins opposed in all of the Cr–Cr pairs at 2.77 Å and 1/3 at 5.91 Å", "energy_meV_per_magnetic_atom": -389}, {"order": "spins opposed in 2/3 of the Cr–Cr pairs at 2.77 Å and none at 5.91 Å", "energy_meV_per_magnetic_atom": -349}, {"order": "spins opposed in 1/3 of the Cr–Cr pairs at 2.77 Å and all at 5.91 Å", "energy_meV_per_magnetic_atom": -145}, {"order": "parallel spins", "energy_meV_per_magnetic_atom": 0}]}, "ground_state": {"method": "r²SCAN", "program": "dft", "energy_above_hull_meV_per_atom": 9}, "notes_on_the_results": {"notes": ["By their coarse meshes of k-points, the list's energies can be several meV off.", "Spins are opposed in all of the Cr–Cr pairs at 2.78 Å and in none at 2.97 Å. The spins form alternating (001) layers, 2.2 Å apart.", "This is the lowest state found from 34 collinear starts. The list's distances and energies, per Cr, are from rougher runs with fewer k-points, on one structure close to the final one. With the two compared states relaxed and with the full k-points, this state lies 338 meV per Cr below parallel spins. The list leaves out further states, from −144 up. In the list, the states at −349, −145 and 0 are metals.", "Parallel spins gain 15.1 meV per Cr over the state without moments, to which they first led, when they are relaxed from the opposed order's symmetrised structure and larger moments. That shifts atoms by up to 0.36 Å, and the gain includes any tilts or other moves that come with it. The comparison of the orders is with that state.", "Without a U, the gap in r²SCAN of a compound with moments on an open d shell can be several times too narrow."]}}